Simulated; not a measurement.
{"formula": "ZnV2O6", "space_group": "C2/m", "property": "second-order optical susceptibility", "method": {"name": "the symmetry of the structure as r²SCAN relaxed it, within 0.03 Å", "program": "dft", "known_error": "It is exact for that structure, but the relaxation can lose a weak distortion, and can't find one that the starting structure's symmetry forbids."}, "notes": ["The remaining notes are on the crystal's structure and ground state.", "A measured crystal that otherwise matches it is reported with a distortion to a lower symmetry, which the calculated one lacks.", "In our tests on thirteen oxides of pentavalent V, the gap in r²SCAN was from 13% narrower than the measured one to 30% wider, and more often wider."], "values": {"powder_d_pm_per_V": 0.0, "largest_d_with_pump_and_harmonic_polarised_alike_pm_per_V": 0.0}, "structure": {"cell": {"a": 9.265, "b": 3.478, "c": 6.633, "beta": 110.35}, "sites": [["Zn", "2a", 0, 0, 0], ["V", "4i", 0.1958, 0, 0.6607], ["O", "4i", 0.0379, 0, 0.7276], ["O", "4i", 0.3059, 0, 0.4325], ["O", "4i", 0.3458, 0, 0.8888]], "relaxed_in": "r²SCAN", "starting_structure": "a measured one from the Crystallography Open Database"}, "ground_state": {"method": "r²SCAN", "program": "dft", "energy_above_hull_meV_per_atom": 4, "magnetic_order": "none"}, "notes_on_the_results": {"notes": ["It is zero, since the crystal has an inversion centre.", "The remaining notes are on the crystal's structure and ground state.", "The crystal's relaxation began in space group C2 with 9 atoms in the primitive cell, and ended within 0.03 Å of the higher symmetry of space group C2/m."]}}